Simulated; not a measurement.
{"formula": "Cm2SnS5", "space_group": "Pbam", "property": "refractive index and optical absorption", "method": {"name": "r²SCAN by independent particles, moved to HSE06's gap, without excitons, local fields, phonons or spin–orbit coupling", "program": "dft", "known_error": "We have no test on magnets, and in our tests on 54 other crystals with direct gaps over 1.2 eV, it missed the refractive index measured below the gap by 3% on average."}, "notes": ["The onsets share the error of HSE06's gap. We have no test on such magnets, and in our tests on four magnetic dioxides of actinides HSE06 missed the measured gap by 0.3 eV on average.", "The remaining notes are on the crystal's structure and ground state.", "Nearly all the compounds of Cm from which the hull is built are copies of like elements' compounds, so a missing competing phase is likelier than usual.", "r²SCAN can choose the wrong magnetic order, or give one to a crystal that really has none."], "caution": "Some of these results are doubtful; see the notes after them.", "values": {"refractive_index_at_long_wavelengths": 2.98, "electronic_permittivity": 8.89, "refractive_index_at_589_nm": 3.33, "refractive_index_at_589_nm_by_polarisation": {"along a": 3.44, "along b": 3.32, "along c": 3.23}, "birefringence_at_long_wavelengths": 0.086, "birefringence_at_589_nm": 0.206, "abbe_number": null, "onset_of_direct_absorption_at_1_per_μm_eV": 1.14, "onset_above_band_gap_eV": 0.36, "onset_of_direct_absorption_at_10_per_μm_eV": 2.44, "direct_absorption_at_589_nm_per_μm": 3.7, "efficiency_of_an_ideal_solar_cell_0.5_μm_thick_by_direct_absorption_percent": 19.9}, "structure": {"cell": {"a": 7.839, "b": 11.404, "c": 3.869}, "sites": [["Cm", "4g", 0.0365, 0.3271, 0], ["Sn", "2b", 0, 0, 0.5], ["S", "2d", 0, 0.5, 0.5], ["S", "4g", 0.1723, 0.0904, 0], ["S", "4h", 0.1698, 0.8055, 0.5]], "relaxed_in": "r²SCAN", "starting_structure": "a guess, made by putting other elements into another crystal's structure, with its cell estimated from like compounds, by learned potentials and a fit to DFT's volumes"}, "ground_state": {"method": "r²SCAN", "program": "dft", "energy_above_hull_meV_per_atom": 0, "magnetic_order": "antiferromagnetic"}, "notes_on_the_results": {"notes": ["Every transition is moved up by 0.44 eV, which makes the least direct gap 0.85 eV, as in HSE06. The band gap in HSE06 is 0.79 eV, and without phonons nothing is absorbed between the two.", "The transition across r²SCAN's least direct gap, at Γ, is weak: its Kane energy 2|p|²/m is 0.44 eV, as a mean over polarisations (1.3 along a, 0.00 along b and 0.00 along c). The first transition at that point whose mean Kane energy is 1 eV or more lies 2.02 eV higher.", "Some polarisation reaches 1 per μm at 0.87 eV, and at 1.35 eV all of them do, a spread of 0.47 eV. By axis, it is first reached at 0.87 eV along a, 1.16 eV along b and 1.35 eV along c. In between, the strongest absorption falls back to 1.6 per μm, at 1.30 eV.", "Up to 8 eV, the mean ε₂, smoothed by 0.1 eV, has peaks of 7.7 at 3.8 eV and 11 at 5.9 eV.", "Light of 589 nm lies above the direct gap, so the index there is the real part of a complex one, which we haven't tested and which can change fast with the wavelength. The mean index rises by 0.1457 from 656 to 486 nm, for an Abbe number of 16.0, which doesn't count, since the crystal absorbs at or near those wavelengths.", "Sunlight (AM1.5G) offers 55.4 mA/cm² above the band gap of 0.79 eV, of which a film 500 nm thick on a mirror, with no reflection at its front, absorbs 43.4 by direct transitions. With only the radiative loss of a perfect absorber with that gap, a film's efficiency would be 19.9%. That is as uncertain as the absorption near the edge.", "The shift exceeds the gap that it corrects, so the strength of the absorption near the edge is uncertain. Where that absorption is strong, the index is uncertain too, even at long wavelengths. In a magnet one shift for all transitions is crude, and those within an ion's own shell, which colour many such crystals, are missing. If p, d or f levels of Cm form a band edge, spin–orbit coupling mixes them, which can brighten a weak or forbidden transition, though not one that parity forbids, and can shrink the spread between polarisations. r²SCAN misplaces the f levels of Cm, so the transitions from or to them are unreliable.", "The remaining notes are on the crystal's structure and ground state.", "In r²SCAN, a gap as narrow as this crystal's is often half the real one, or less."]}, "run_times": {"this_property": ["HSE06 single point with band energies, 2 runs (16 atoms, 30 k-points, bands at 5 k-points, spin-polarised): 6.5 min each on 16 vCPUs (Intel Xeon).", "PBEsol+U single point, 2 runs (16 atoms, 8 k-points, spin-polarised): 22 to 34 s each on 4 vCPUs (Intel Xeon).", "PBEsol+U search for the lowest filling of the orbitals (16 atoms, 8 k-points, spin-polarised, light settings): 26 s on 4 vCPUs (Intel Xeon).", "r²SCAN single point with independent-particle optics, 2 runs (16 atoms, 120 k-points, spin-polarised): 54 s (1 k-point for the optics, 68 empty bands) and 14 min (114 empty bands, k·p interpolation between the k-points) on 16 vCPUs.", "Together these used 7.5 vCPU-hours."]}}